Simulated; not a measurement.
{"material": "amorphous Si₂Ta₂O₉ on 4H-SiC", "family": "amorphous insulators on GaN and silicon carbide", "design": {"channel": "4H-SiC", "host": "Ta", "guest": "Si", "share": 0.5, "nitrogen": 0}, "what": "one periodic stack of amorphous Si₂Ta₂O₉ and 4H-SiC(0001), with two interfaces", "formula": "Ta16C120H24O84Si136", "method": "Quenched from the melt with the learned potential PET-MAD, and partly relaxed in r²SCAN with the channel's inner planes held. The barriers use this stack's line-up, HSE06 edges for the channel, and dielectric-dependent PBE0 edges for the vibrating glass. The channel is two mirrored halves, whose backs are capped with hydrogen and face each other across a gap.", "check_against_measurements": {"summary": "Barriers for holes were compared with 18 photoemission values from three groups, mostly of simple oxides on GaN. A change of insulator within one group's values was 0.63 eV off, against 1.03 eV for predicting no change, but among the metal oxides alone it was hardly better than predicting no change. Barriers for electrons failed the same check (1.6 eV off, no better than no change), and oxynitrides, the interface's own dipole and the other properties are unchecked.", "properties": {"barrier for holes": {"bar": "missed, with an error in a change of 0.63 eV, where 0.5 was allowed and predicting no change gives 1.03", "least_change_taken_as_resolved": "0.65 eV"}}, "failed": {"barrier for electrons": "an error in a change of 1.63 eV, against a bar of 0.50 and 1.60 for predicting no change"}}, "known_limit": "Against 12 measured cases on GaN and SiC, ten of this method's conduction edges were within about 0.8 eV, as often high as low. MgO's was about 3 eV too low, and that of an oxide of Al and Ti 1.5 eV too high. So a change in the barrier for electrons between insulators was no better than predicting none.", "caveats": ["By our own rule, a cell is partly crystallised if its cations' strongest Bragg peak is over half a perfect crystal's. Glassy ones have 0.15 to 0.4 of it, and some lie between.", "The hybrid's gaps of these glasses can miss those of real films by about 2 eV either way. Silica's is 9.9 eV against a measured 8.9 (Afanas'ev and Stesmans, 2000), and MgO's barriers on GaN are 2.3 eV for holes and 0.1 for electrons, against a measured 1.2 and 2.8 (Supardan and colleagues, 2019)."], "against_photoemission": "This very pair wasn't compared. In the check's SiO₂ on 4H-SiC, the insulator's conduction edge over the channel's valence edge is 0.13 eV above one group's measured value, and the barrier for holes is 0.88 eV above one group's measured value. This design may miss by another amount.", "quench_ps": 13.8, "partly_crystallised": false, "strongest_bragg_peak_of_the_cations": 0.223, "barriers_ev": {"electrons": 1.151, "holes": 2.469}, "r2scan_gap_at_one_k_point_ev": 2.544, "largest_force_left_ev_angstrom": 0.108, "structure_from_learned_potential": {"lattice_angstrom": [[9.228, 5.328, 0.0], [-9.228, 5.328, 0.0], [0.0, 0.0, 47.089]], "sites_fractional": [["Si", 0.9973, 0.5023, 0.582], ["Si", 0.165, 0.8362, 0.582], ["Si", 0.0023, 0.0013, 0.5826], ["Si", 0.1681, 0.3354, 0.5828], ["Si", 0.333, 0.6695, 0.5812], ["Si", 0.3324, 0.1729, 0.5833], ["Si", 0.5018, 0.5068, 0.5815], ["Si", 0.6685, 0.8446, 0.5831], ["Si", 0.4942, 0.999, 0.5828], ["Si", 0.664, 0.3369, 0.5804], ["Si", 0.8365, 0.672, 0.5821], ["Si", 0.8331, 0.1751, 0.5817], ["C", 0.1647, 0.6692, 0.5691], ["C", 0.3309, 0.004, 0.5695], ["C", 0.1657, 0.1683, 0.569], ["C", 0.3336, 0.503, 0.5686], ["C", 0.5001, 0.8363, 0.5684], ["C", 0.4987, 0.3378, 0.5685], ["C", 0.6693, 0.6747, 0.5701], ["C", 0.8368, 0.0073, 0.5698], ["C", 0.6622, 0.1667, 0.5685], ["C", 0.8325, 0.5039, 0.568], ["C", 0.0007, 0.8361, 0.5679], ["C", 0.0025, 0.3383, 0.5688], ["Si", 0.1659, 0.6669, 0.5286], ["Si", 0.3327, 0.0009, 0.529], ["Si", 0.1662, 0.1666, 0.5289], ["Si", 0.3332, 0.5003, 0.5286], ["Si", 0.5004, 0.8339, 0.5286], ["Si", 0.4994, 0.3338, 0.5285], ["Si", 0.6671, 0.6683, 0.529], ["Si", 0.8341, 0.0014, 0.529], ["Si", 0.6654, 0.166, 0.5286], ["Si", 0.8334, 0.501, 0.5283], ["Si", 0.0004, 0.8338, 0.5283], ["Si", 0.0007, 0.3342, 0.5287], ["C", 0.1667, 0.5, 0.5152], ["C", 0.3333, 0.8333, 0.5152], ["C", 0.1667, 1.0, 0.5152], ["C", 0.3333, 0.3333, 0.5152], ["C", 0.5, 0.6667, 0.5152], ["C", 0.5, 0.1667, 0.5152], ["C", 0.6667, 0.5, 0.5152], ["C", 0.8333, 0.8333, 0.5152], ["C", 0.6667, 1.0, 0.5152], ["C", 0.8333, 0.3333, 0.5152], ["C", 0.0, 0.6667, 0.5152], ["C", 0.0, 0.1667, 0.5152], ["Si", 0.1667, 0.5, 0.475], ["Si", 0.3333, 0.8333, 0.475], ["Si", 0.1667, 1.0, 0.475], ["Si", 0.3333, 0.3333, 0.475], ["Si", 0.5, 0.6667, 0.475], ["Si", 0.5, 0.1667, 0.475], ["Si", 0.6667, 0.5, 0.475], ["Si", 0.8333, 0.8333, 0.475], ["Si", 0.6667, 1.0, 0.475], ["Si", 0.8333, 0.3333, 0.475], ["Si", 0.0, 0.6667, 0.475], ["Si", 0.0, 0.1667, 0.475], ["C", 0.1667, 0.6667, 0.4616], ["C", 0.3333, 0.0, 0.4616], ["C", 0.1667, 0.1667, 0.4616], ["C", 0.3333, 0.5, 0.4616], ["C", 0.5, 0.8333, 0.4616], ["C", 0.5, 0.3333, 0.4616], ["C", 0.6667, 0.6667, 0.4616], ["C", 0.8333, 0.0, 0.4616], ["C", 0.6667, 0.1667, 0.4616], ["C", 0.8333, 0.5, 0.4616], ["C", 0.0, 0.8333, 0.4616], ["C", 0.0, 0.3333, 0.4616], ["Si", 0.1667, 0.6667, 0.4215], ["Si", 0.3333, 0.0, 0.4215], ["Si", 0.1667, 0.1667, 0.4215], ["Si", 0.3333, 0.5, 0.4215], ["Si", 0.5, 0.8333, 0.4215], ["Si", 0.5, 0.3333, 0.4215], ["Si", 0.6667, 0.6667, 0.4215], ["Si", 0.8333, 0.0, 0.4215], ["Si", 0.6667, 0.1667, 0.4215], ["Si", 0.8333, 0.5, 0.4215], ["Si", 0.0, 0.8333, 0.4215], ["Si", 0.0, 0.3333, 0.4215], ["C", 1.0, 0.5, 0.4083], ["C", 0.1667, 0.8333, 0.4083], ["C", 0.0, 0.0, 0.4083], ["C", 0.1667, 0.3333, 0.4083], ["C", 0.3333, 0.6667, 0.4083], ["C", 0.3333, 0.1667, 0.4083], ["C", 0.5, 0.5, 0.4083], ["C", 0.6667, 0.8333, 0.4083], ["C", 0.5, 1.0, 0.4083], ["C", 0.6667, 0.3333, 0.4083], ["C", 0.8333, 0.6667, 0.4083], ["C", 0.8333, 0.1667, 0.4083], ["Si", 1.0, 0.5, 0.3681], ["Si", 0.1667, 0.8333, 0.3681], ["Si", 0.0, 0.0, 0.3681], ["Si", 0.1667, 0.3333, 0.3681], ["Si", 0.3333, 0.6667, 0.3681], ["Si", 0.3333, 0.1667, 0.3681], ["Si", 0.5, 0.5, 0.3681], ["Si", 0.6667, 0.8333, 0.3681], ["Si", 0.5, 1.0, 0.3681], ["Si", 0.6667, 0.3333, 0.3681], ["Si", 0.8333, 0.6667, 0.3681], ["Si", 0.8333, 0.1667, 0.3681], ["C", 0.1667, 0.6667, 0.3547], ["C", 0.3333, 0.0, 0.3547], ["C", 0.1667, 0.1667, 0.3547], ["C", 0.3333, 0.5, 0.3547], ["C", 0.5, 0.8333, 0.3547], ["C", 0.5, 0.3333, 0.3547], ["C", 0.6667, 0.6667, 0.3547], ["C", 0.8333, 0.0, 0.3547], ["C", 0.6667, 0.1667, 0.3547], ["C", 0.8333, 0.5, 0.3547], ["C", 0.0, 0.8333, 0.3547], ["C", 0.0, 0.3333, 0.3547], ["H", 0.1667, 0.6667, 0.332], ["H", 0.3333, 0.0, 0.332], ["H", 0.1667, 0.1667, 0.332], ["H", 0.3333, 0.5, 0.332], ["H", 0.5, 0.8333, 0.332], ["H", 0.5, 0.3333, 0.332], ["H", 0.6667, 0.6667, 0.332], ["H", 0.8333, 0.0, 0.332], ["H", 0.6667, 0.1667, 0.332], ["H", 0.8333, 0.5, 0.332], ["H", 0.0, 0.8333, 0.332], ["H", 0.0, 0.3333, 0.332], ["Si", 0.003, 0.5065, 0.0012], ["Si", 0.1721, 0.8395, 0.0004], ["Si", 0.0006, 0.0034, 0.0005], ["Si", 0.167, 0.335, 0.0014], ["Si", 0.3339, 0.6676, 0.0007], ["Si", 0.3357, 0.1675, 0.0006], ["Si", 0.4958, 0.5044, 0.9984], ["Si", 0.6683, 0.8355, 0.0009], ["Si", 0.5018, 0.0022, 0.0023], ["Si", 0.6715, 0.3374, 0.9988], ["Si", 0.8307, 0.67, 0.9985], ["Si", 0.839, 0.1693, 0.0002], ["C", 0.169, 0.6714, 0.0134], ["C", 0.3355, 0.0032, 0.0153], ["C", 0.1687, 0.1681, 0.0137], ["C", 0.3319, 0.5008, 0.0141], ["C", 0.5011, 0.8344, 0.0138], ["C", 0.5031, 0.3379, 0.0114], ["C", 0.665, 0.6668, 0.0132], ["C", 0.8347, 0.0022, 0.0142], ["C", 0.6716, 0.1709, 0.0127], ["C", 0.8342, 0.5045, 0.0128], ["C", 0.0007, 0.8353, 0.012], ["C", 0.0013, 0.338, 0.0139], ["Si", 0.1672, 0.6676, 0.0536], ["Si", 0.3332, 0.0004, 0.0543], ["Si", 0.167, 0.1666, 0.0537], ["Si", 0.3333, 0.5001, 0.0537], ["Si", 0.5001, 0.8332, 0.0537], ["Si", 0.5009, 0.3346, 0.0527], ["Si", 0.6662, 0.6662, 0.0532], ["Si", 0.8335, 0.0003, 0.0538], ["Si", 0.6679, 0.1679, 0.0533], ["Si", 0.833, 0.5009, 0.0532], ["Si", 0.9999, 0.8336, 0.053], ["Si", 0.0001, 0.3342, 0.0538], ["C", 0.1667, 0.5, 0.0667], ["C", 0.3333, 0.8333, 0.0667], ["C", 0.1667, 1.0, 0.0667], ["C", 0.3333, 0.3333, 0.0667], ["C", 0.5, 0.6667, 0.0667], ["C", 0.5, 0.1667, 0.0667], ["C", 0.6667, 0.5, 0.0667], ["C", 0.8333, 0.8333, 0.0667], ["C", 0.6667, 1.0, 0.0667], ["C", 0.8333, 0.3333, 0.0667], ["C", 0.0, 0.6667, 0.0667], ["C", 0.0, 0.1667, 0.0667], ["Si", 0.1667, 0.5, 0.1069], ["Si", 0.3333, 0.8333, 0.1069], ["Si", 0.1667, 1.0, 0.1069], ["Si", 0.3333, 0.3333, 0.1069], ["Si", 0.5, 0.6667, 0.1069], ["Si", 0.5, 0.1667, 0.1069], ["Si", 0.6667, 0.5, 0.1069], ["Si", 0.8333, 0.8333, 0.1069], ["Si", 0.6667, 1.0, 0.1069], ["Si", 0.8333, 0.3333, 0.1069], ["Si", 0.0, 0.6667, 0.1069], ["Si", 0.0, 0.1667, 0.1069], ["C", 0.1667, 0.6667, 0.1203], ["C", 0.3333, 0.0, 0.1203], ["C", 0.1667, 0.1667, 0.1203], ["C", 0.3333, 0.5, 0.1203], ["C", 0.5, 0.8333, 0.1203], ["C", 0.5, 0.3333, 0.1203], ["C", 0.6667, 0.6667, 0.1203], ["C", 0.8333, 0.0, 0.1203], ["C", 0.6667, 0.1667, 0.1203], ["C", 0.8333, 0.5, 0.1203], ["C", 0.0, 0.8333, 0.1203], ["C", 0.0, 0.3333, 0.1203], ["Si", 0.1667, 0.6667, 0.1604], ["Si", 0.3333, 0.0, 0.1604], ["Si", 0.1667, 0.1667, 0.1604], ["Si", 0.3333, 0.5, 0.1604], ["Si", 0.5, 0.8333, 0.1604], ["Si", 0.5, 0.3333, 0.1604], ["Si", 0.6667, 0.6667, 0.1604], ["Si", 0.8333, 0.0, 0.1604], ["Si", 0.6667, 0.1667, 0.1604], ["Si", 0.8333, 0.5, 0.1604], ["Si", 0.0, 0.8333, 0.1604], ["Si", 0.0, 0.3333, 0.1604], ["C", 1.0, 0.5, 0.1737], ["C", 0.1667, 0.8333, 0.1737], ["C", 0.0, 0.0, 0.1737], ["C", 0.1667, 0.3333, 0.1737], ["C", 0.3333, 0.6667, 0.1737], ["C", 0.3333, 0.1667, 0.1737], ["C", 0.5, 0.5, 0.1737], ["C", 0.6667, 0.8333, 0.1737], ["C", 0.5, 1.0, 0.1737], ["C", 0.6667, 0.3333, 0.1737], ["C", 0.8333, 0.6667, 0.1737], ["C", 0.8333, 0.1667, 0.1737], ["Si", 1.0, 0.5, 0.2139], ["Si", 0.1667, 0.8333, 0.2139], ["Si", 0.0, 0.0, 0.2139], ["Si", 0.1667, 0.3333, 0.2139], ["Si", 0.3333, 0.6667, 0.2139], ["Si", 0.3333, 0.1667, 0.2139], ["Si", 0.5, 0.5, 0.2139], ["Si", 0.6667, 0.8333, 0.2139], ["Si", 0.5, 1.0, 0.2139], ["Si", 0.6667, 0.3333, 0.2139], ["Si", 0.8333, 0.6667, 0.2139], ["Si", 0.8333, 0.1667, 0.2139], ["C", 0.1667, 0.6667, 0.2273], ["C", 0.3333, 0.0, 0.2273], ["C", 0.1667, 0.1667, 0.2273], ["C", 0.3333, 0.5, 0.2273], ["C", 0.5, 0.8333, 0.2273], ["C", 0.5, 0.3333, 0.2273], ["C", 0.6667, 0.6667, 0.2273], ["C", 0.8333, 0.0, 0.2273], ["C", 0.6667, 0.1667, 0.2273], ["C", 0.8333, 0.5, 0.2273], ["C", 0.0, 0.8333, 0.2273], ["C", 0.0, 0.3333, 0.2273], ["H", 0.1667, 0.6667, 0.25], ["H", 0.3333, 0.0, 0.25], ["H", 0.1667, 0.1667, 0.25], ["H", 0.3333, 0.5, 0.25], ["H", 0.5, 0.8333, 0.25], ["H", 0.5, 0.3333, 0.25], ["H", 0.6667, 0.6667, 0.25], ["H", 0.8333, 0.0, 0.25], ["H", 0.6667, 0.1667, 0.25], ["H", 0.8333, 0.5, 0.25], ["H", 0.0, 0.8333, 0.25], ["H", 0.0, 0.3333, 0.25], ["O", 0.9181, 0.6751, 0.8066], ["O", 0.0019, 0.8263, 0.6657], ["O", 0.6452, 0.1747, 0.7571], ["Ta", 0.5821, 0.4178, 0.7026], ["Si", 0.0023, 0.1325, 0.7962], ["Ta", 0.0836, 0.3625, 0.8891], ["O", 0.1674, 0.3358, 0.7197], ["O", 0.7192, 0.6001, 0.6886], ["Ta", 0.8565, 0.7965, 0.6959], ["O", 0.2162, 0.6603, 0.6679], ["O", 0.6721, 0.5614, 0.8384], ["O", 0.7969, 0.4315, 0.8575], ["Si", 0.6943, 0.2532, 0.7261], ["Si", 0.4823, 0.7419, 0.8038], ["O", 0.354, 0.5754, 0.8106], ["O", 0.3315, 0.6583, 0.9664], ["O", 0.4832, 0.4489, 0.7281], ["Ta", 0.1288, 0.1534, 0.7286], ["O", 0.1135, 0.2976, 0.8096], ["O", 0.3392, 0.1471, 0.9659], ["O", 0.5979, 0.6536, 0.9185], ["O", 0.0503, 0.1819, 0.9186], ["O", 0.0209, 0.3274, 0.6755], ["O", 0.4166, 0.7731, 0.916], ["Ta", 0.3566, 0.3642, 0.64], ["O", 0.0719, 0.5562, 0.7171], ["O", 0.3811, 0.0129, 0.9214], ["Si", 0.012, 0.1738, 0.9517], ["Si", 0.0013, 0.8316, 0.6317], ["Si", 0.0757, 0.6937, 0.7326], ["O", 0.6784, 0.3447, 0.6151], ["O", 0.0073, 0.9764, 0.6174], ["O", 0.5084, 0.9449, 0.7179], ["O", 0.4992, 0.5072, 0.6167], ["O", 0.1495, 0.3142, 0.9669], ["O", 0.8676, 0.1738, 0.9656], ["Ta", 0.411, 0.6077, 0.9347], ["Ta", 0.3481, 0.8137, 0.6443], ["Si", 0.8194, 0.3449, 0.6283], ["O", 0.6446, 0.7606, 0.8095], ["O", 0.6956, 0.3457, 0.9634], ["O", 0.9947, 0.0213, 0.9655], ["Ta", 0.4797, 0.0351, 0.8408], ["O", 0.9562, 0.7381, 0.7231], ["Si", 0.3487, 0.0074, 0.9543], ["O", 0.1102, 0.9988, 0.8742], ["O", 0.7401, 0.42, 0.7264], ["O", 0.7672, 0.0718, 0.664], ["O", 0.8216, 0.6772, 0.9638], ["O", 0.6974, 0.8014, 0.721], ["O", 0.6621, 0.126, 0.8221], ["O", 0.8051, 0.2115, 0.7118], ["O", 0.5458, 0.1981, 0.7072], ["O", 0.3335, 0.9617, 0.6686], ["O", 0.8186, 0.8523, 0.8603], ["O", 0.3626, 0.6296, 0.7147], ["O", 0.9728, 0.0118, 0.7093], ["Ta", 0.8081, 0.7617, 0.8247], ["O", 0.8646, 0.149, 0.7871], ["O", 0.9431, 0.854, 0.9149], ["O", 0.0882, 0.1271, 0.7674], ["O", 0.8613, 0.6914, 0.6169], ["O", 0.4544, 0.3282, 0.6697], ["O", 0.2, 0.4343, 0.856], ["O", 0.9665, 0.1807, 0.8709], ["Si", 0.0052, 0.5939, 0.7942], ["O", 0.4884, 0.0051, 0.9681], ["Ta", 0.8576, 0.4394, 0.9381], ["Si", 0.849, 0.2291, 0.6783], ["O", 0.2694, 0.9479, 0.84], ["O", 0.522, 0.2381, 0.848], ["O", 0.4662, 0.9729, 0.6168], ["O", 0.5161, 0.8359, 0.6619], ["Ta", 0.367, 0.0033, 0.706], ["O", 0.2758, 0.1124, 0.719], ["O", 0.1859, 0.335, 0.6171], ["O", 0.2227, 0.8156, 0.8879], ["O", 0.3263, 0.6773, 0.6156], ["O", 0.7921, 0.3279, 0.6621], ["Si", 0.3833, 0.8896, 0.9014], ["O", 0.3366, 0.1962, 0.6176], ["O", 0.8285, 0.2053, 0.6158], ["O", 0.2566, 0.4648, 0.9143], ["O", 0.7794, 0.9524, 0.9143], ["O", 0.2005, 0.8636, 0.9658], ["O", 0.6772, 0.364, 0.8052], ["O", 0.6747, 0.8348, 0.9665], ["O", 0.3043, 0.4627, 0.6666], ["Si", 0.924, 0.561, 0.8754], ["O", 0.1497, 0.8299, 0.6181], ["O", 0.9443, 0.9731, 0.8115], ["O", 0.4714, 0.5132, 0.9645], ["O", 0.4572, 0.8589, 0.8214], ["O", 0.9694, 0.4858, 0.6168], ["Si", 0.1489, 0.8755, 0.8654], ["O", 0.1033, 0.5586, 0.8173], ["Ta", 0.5203, 0.7837, 0.7301], ["Ta", 0.1824, 0.4967, 0.6923], ["Si", 0.1893, 0.4648, 0.822], ["O", 0.0022, 0.519, 0.9659], ["O", 0.6758, 0.8761, 0.6172], ["Si", 0.6567, 0.3995, 0.8375], ["O", 0.094, 0.6893, 0.767], ["O", 0.9914, 0.7221, 0.8608], ["O", 0.8574, 0.5558, 0.908], ["O", 0.9118, 0.3292, 0.9187], ["O", 0.5047, 0.9828, 0.877], ["O", 0.7672, 0.8369, 0.6648], ["O", 0.2294, 0.8376, 0.7243], ["Si", 0.6851, 0.9103, 0.6509], ["Ta", 0.7715, 0.7937, 0.9354], ["O", 0.0444, 0.5147, 0.8811], ["Ta", 0.7552, 0.2472, 0.7901], ["Ta", 0.9357, 0.9967, 0.8875], ["O", 0.9136, 0.4301, 0.7812], ["O", 0.4877, 0.7726, 0.7695]]}, "structure_after_r2scan": {"lattice_angstrom": [[9.228, 5.328, 0.0], [-9.228, 5.328, 0.0], [0.0, 0.0, 47.089]], "sites_fractional": [["Si", 0.9964, 0.4986, 0.5819], ["Si", 0.1644, 0.8326, 0.5817], ["Si", 0.0017, 0.9977, 0.5824], ["Si", 0.168, 0.3322, 0.5824], ["Si", 0.3322, 0.6657, 0.5807], ["Si", 0.3318, 0.1686, 0.5825], ["Si", 0.5011, 0.5029, 0.5812], ["Si", 0.6675, 0.8401, 0.5827], ["Si", 0.4933, 0.9949, 0.5828], ["Si", 0.6639, 0.3337, 0.5803], ["Si", 0.8355, 0.6683, 0.5817], ["Si", 0.8325, 0.1713, 0.5814], ["C", 0.164, 0.666, 0.569], ["C", 0.3305, 0.0006, 0.5693], ["C", 0.1647, 0.165, 0.5687], ["C", 0.3334, 0.5002, 0.5683], ["C", 0.4996, 0.8331, 0.5683], ["C", 0.4987, 0.3347, 0.5684], ["C", 0.6684, 0.6712, 0.5699], ["C", 0.8361, 0.0039, 0.5698], ["C", 0.6614, 0.1635, 0.5685], ["C", 0.8319, 0.5011, 0.5679], ["C", 0.0002, 0.8331, 0.5677], ["C", 0.0022, 0.3352, 0.5687], ["Si", 0.1655, 0.6662, 0.5286], ["Si", 0.3326, 0.0002, 0.5289], ["Si", 0.1659, 0.1659, 0.5288], ["Si", 0.3332, 0.4998, 0.5285], ["Si", 0.5003, 0.8334, 0.5286], ["Si", 0.4995, 0.3332, 0.5284], ["Si", 0.6669, 0.6676, 0.529], ["Si", 0.8342, 0.001, 0.529], ["Si", 0.665, 0.1652, 0.5286], ["Si", 0.8333, 0.5005, 0.5283], ["Si", 0.0004, 0.8334, 0.5282], ["Si", 0.0008, 0.3337, 0.5287], ["C", 0.1667, 0.5, 0.5152], ["C", 0.3333, 0.8333, 0.5152], ["C", 0.1667, 1.0, 0.5152], ["C", 0.3333, 0.3333, 0.5152], ["C", 0.5, 0.6667, 0.5152], ["C", 0.5, 0.1667, 0.5152], ["C", 0.6667, 0.5, 0.5152], ["C", 0.8333, 0.8333, 0.5152], ["C", 0.6667, 1.0, 0.5152], ["C", 0.8333, 0.3333, 0.5152], ["C", 0.0, 0.6667, 0.5152], ["C", 0.0, 0.1667, 0.5152], ["Si", 0.1667, 0.5, 0.475], ["Si", 0.3333, 0.8333, 0.475], ["Si", 0.1667, 1.0, 0.475], ["Si", 0.3333, 0.3333, 0.475], ["Si", 0.5, 0.6667, 0.475], ["Si", 0.5, 0.1667, 0.475], ["Si", 0.6667, 0.5, 0.475], ["Si", 0.8333, 0.8333, 0.475], ["Si", 0.6667, 1.0, 0.475], ["Si", 0.8333, 0.3333, 0.475], ["Si", 0.0, 0.6667, 0.475], ["Si", 0.0, 0.1667, 0.475], ["C", 0.1667, 0.6667, 0.4616], ["C", 0.3333, 0.0, 0.4616], ["C", 0.1667, 0.1667, 0.4616], ["C", 0.3333, 0.5, 0.4616], ["C", 0.5, 0.8333, 0.4616], ["C", 0.5, 0.3333, 0.4616], ["C", 0.6667, 0.6667, 0.4616], ["C", 0.8333, 0.0, 0.4616], ["C", 0.6667, 0.1667, 0.4616], ["C", 0.8333, 0.5, 0.4616], ["C", 0.0, 0.8333, 0.4616], ["C", 0.0, 0.3333, 0.4616], ["Si", 0.1667, 0.6667, 0.4215], ["Si", 0.3333, 0.0, 0.4215], ["Si", 0.1667, 0.1667, 0.4215], ["Si", 0.3333, 0.5, 0.4215], ["Si", 0.5, 0.8333, 0.4215], ["Si", 0.5, 0.3333, 0.4215], ["Si", 0.6667, 0.6667, 0.4215], ["Si", 0.8333, 0.0, 0.4215], ["Si", 0.6667, 0.1667, 0.4215], ["Si", 0.8333, 0.5, 0.4215], ["Si", 0.0, 0.8333, 0.4215], ["Si", 0.0, 0.3333, 0.4215], ["C", 1.0, 0.5, 0.4083], ["C", 0.1667, 0.8333, 0.4083], ["C", 0.0, 0.0, 0.4083], ["C", 0.1667, 0.3333, 0.4083], ["C", 0.3333, 0.6667, 0.4083], ["C", 0.3333, 0.1667, 0.4083], ["C", 0.5, 0.5, 0.4083], ["C", 0.6667, 0.8333, 0.4083], ["C", 0.5, 1.0, 0.4083], ["C", 0.6667, 0.3333, 0.4083], ["C", 0.8333, 0.6667, 0.4083], ["C", 0.8333, 0.1667, 0.4083], ["Si", 1.0, 0.5, 0.3681], ["Si", 0.1667, 0.8333, 0.3681], ["Si", 0.0, 0.0, 0.3681], ["Si", 0.1667, 0.3333, 0.3681], ["Si", 0.3333, 0.6667, 0.3681], ["Si", 0.3333, 0.1667, 0.3681], ["Si", 0.5, 0.5, 0.3681], ["Si", 0.6667, 0.8333, 0.3681], ["Si", 0.5, 1.0, 0.3681], ["Si", 0.6667, 0.3333, 0.3681], ["Si", 0.8333, 0.6667, 0.3681], ["Si", 0.8333, 0.1667, 0.3681], ["C", 0.1667, 0.6667, 0.3547], ["C", 0.3333, 0.0, 0.3547], ["C", 0.1667, 0.1667, 0.3547], ["C", 0.3333, 0.5, 0.3547], ["C", 0.5, 0.8333, 0.3547], ["C", 0.5, 0.3333, 0.3547], ["C", 0.6667, 0.6667, 0.3547], ["C", 0.8333, 0.0, 0.3547], ["C", 0.6667, 0.1667, 0.3547], ["C", 0.8333, 0.5, 0.3547], ["C", 0.0, 0.8333, 0.3547], ["C", 0.0, 0.3333, 0.3547], ["H", 0.1667, 0.6667, 0.332], ["H", 0.3333, 0.0, 0.332], ["H", 0.1667, 0.1667, 0.332], ["H", 0.3333, 0.5, 0.332], ["H", 0.5, 0.8333, 0.332], ["H", 0.5, 0.3333, 0.332], ["H", 0.6667, 0.6667, 0.332], ["H", 0.8333, 0.0, 0.332], ["H", 0.6667, 0.1667, 0.332], ["H", 0.8333, 0.5, 0.332], ["H", 0.0, 0.8333, 0.332], ["H", 0.0, 0.3333, 0.332], ["Si", 0.0021, 0.5031, 0.0009], ["Si", 0.1705, 0.8357, 0.0003], ["Si", 0.0, 0.9999, 0.0007], ["Si", 0.1661, 0.3315, 0.0012], ["Si", 0.3326, 0.6639, 0.0005], ["Si", 0.3345, 0.1641, 0.0002], ["Si", 0.4949, 0.5003, 0.9987], ["Si", 0.6673, 0.8324, 0.0008], ["Si", 0.5006, 0.9988, 0.0019], ["Si", 0.67, 0.3327, 0.9987], ["Si", 0.8292, 0.6661, 0.9988], ["Si", 0.8381, 0.1654, 0.0001], ["C", 0.168, 0.6682, 0.0132], ["C", 0.3345, 0.0002, 0.0151], ["C", 0.1684, 0.1654, 0.0136], ["C", 0.331, 0.4977, 0.014], ["C", 0.5002, 0.8316, 0.0134], ["C", 0.502, 0.3344, 0.0112], ["C", 0.664, 0.6641, 0.0133], ["C", 0.8337, 0.9989, 0.0141], ["C", 0.6704, 0.1669, 0.0125], ["C", 0.8332, 0.5009, 0.0126], ["C", 0.9998, 0.8321, 0.012], ["C", 0.0005, 0.3352, 0.0137], ["Si", 0.167, 0.6669, 0.0535], ["Si", 0.3331, 0.9999, 0.0541], ["Si", 0.1672, 0.1662, 0.0536], ["Si", 0.3329, 0.4994, 0.0536], ["Si", 0.4999, 0.8326, 0.0536], ["Si", 0.5007, 0.3338, 0.0527], ["Si", 0.6659, 0.6657, 0.0532], ["Si", 0.8331, 0.9996, 0.0537], ["Si", 0.6678, 0.167, 0.0532], ["Si", 0.8328, 0.5001, 0.0531], ["Si", 0.9997, 0.833, 0.053], ["Si", 1.0, 0.3338, 0.0536], ["C", 0.1667, 0.5, 0.0667], ["C", 0.3333, 0.8333, 0.0667], ["C", 0.1667, 1.0, 0.0667], ["C", 0.3333, 0.3333, 0.0667], ["C", 0.5, 0.6667, 0.0667], ["C", 0.5, 0.1667, 0.0667], ["C", 0.6667, 0.5, 0.0667], ["C", 0.8333, 0.8333, 0.0667], ["C", 0.6667, 1.0, 0.0667], ["C", 0.8333, 0.3333, 0.0667], ["C", 0.0, 0.6667, 0.0667], ["C", 0.0, 0.1667, 0.0667], ["Si", 0.1667, 0.5, 0.1069], ["Si", 0.3333, 0.8333, 0.1069], ["Si", 0.1667, 1.0, 0.1069], ["Si", 0.3333, 0.3333, 0.1069], ["Si", 0.5, 0.6667, 0.1069], ["Si", 0.5, 0.1667, 0.1069], ["Si", 0.6667, 0.5, 0.1069], ["Si", 0.8333, 0.8333, 0.1069], ["Si", 0.6667, 1.0, 0.1069], ["Si", 0.8333, 0.3333, 0.1069], ["Si", 0.0, 0.6667, 0.1069], ["Si", 0.0, 0.1667, 0.1069], ["C", 0.1667, 0.6667, 0.1203], ["C", 0.3333, 0.0, 0.1203], ["C", 0.1667, 0.1667, 0.1203], ["C", 0.3333, 0.5, 0.1203], ["C", 0.5, 0.8333, 0.1203], ["C", 0.5, 0.3333, 0.1203], ["C", 0.6667, 0.6667, 0.1203], ["C", 0.8333, 0.0, 0.1203], ["C", 0.6667, 0.1667, 0.1203], ["C", 0.8333, 0.5, 0.1203], ["C", 0.0, 0.8333, 0.1203], ["C", 0.0, 0.3333, 0.1203], ["Si", 0.1667, 0.6667, 0.1604], ["Si", 0.3333, 0.0, 0.1604], ["Si", 0.1667, 0.1667, 0.1604], ["Si", 0.3333, 0.5, 0.1604], ["Si", 0.5, 0.8333, 0.1604], ["Si", 0.5, 0.3333, 0.1604], ["Si", 0.6667, 0.6667, 0.1604], ["Si", 0.8333, 0.0, 0.1604], ["Si", 0.6667, 0.1667, 0.1604], ["Si", 0.8333, 0.5, 0.1604], ["Si", 0.0, 0.8333, 0.1604], ["Si", 0.0, 0.3333, 0.1604], ["C", 1.0, 0.5, 0.1737], ["C", 0.1667, 0.8333, 0.1737], ["C", 0.0, 0.0, 0.1737], ["C", 0.1667, 0.3333, 0.1737], ["C", 0.3333, 0.6667, 0.1737], ["C", 0.3333, 0.1667, 0.1737], ["C", 0.5, 0.5, 0.1737], ["C", 0.6667, 0.8333, 0.1737], ["C", 0.5, 1.0, 0.1737], ["C", 0.6667, 0.3333, 0.1737], ["C", 0.8333, 0.6667, 0.1737], ["C", 0.8333, 0.1667, 0.1737], ["Si", 1.0, 0.5, 0.2139], ["Si", 0.1667, 0.8333, 0.2139], ["Si", 0.0, 0.0, 0.2139], ["Si", 0.1667, 0.3333, 0.2139], ["Si", 0.3333, 0.6667, 0.2139], ["Si", 0.3333, 0.1667, 0.2139], ["Si", 0.5, 0.5, 0.2139], ["Si", 0.6667, 0.8333, 0.2139], ["Si", 0.5, 1.0, 0.2139], ["Si", 0.6667, 0.3333, 0.2139], ["Si", 0.8333, 0.6667, 0.2139], ["Si", 0.8333, 0.1667, 0.2139], ["C", 0.1667, 0.6667, 0.2273], ["C", 0.3333, 0.0, 0.2273], ["C", 0.1667, 0.1667, 0.2273], ["C", 0.3333, 0.5, 0.2273], ["C", 0.5, 0.8333, 0.2273], ["C", 0.5, 0.3333, 0.2273], ["C", 0.6667, 0.6667, 0.2273], ["C", 0.8333, 0.0, 0.2273], ["C", 0.6667, 0.1667, 0.2273], ["C", 0.8333, 0.5, 0.2273], ["C", 0.0, 0.8333, 0.2273], ["C", 0.0, 0.3333, 0.2273], ["H", 0.1667, 0.6667, 0.25], ["H", 0.3333, 0.0, 0.25], ["H", 0.1667, 0.1667, 0.25], ["H", 0.3333, 0.5, 0.25], ["H", 0.5, 0.8333, 0.25], ["H", 0.5, 0.3333, 0.25], ["H", 0.6667, 0.6667, 0.25], ["H", 0.8333, 0.0, 0.25], ["H", 0.6667, 0.1667, 0.25], ["H", 0.8333, 0.5, 0.25], ["H", 0.0, 0.8333, 0.25], ["H", 0.0, 0.3333, 0.25], ["O", 0.9118, 0.6503, 0.8066], ["O", 0.9989, 0.8166, 0.6652], ["O", 0.6417, 0.1555, 0.756], ["Ta", 0.5829, 0.4011, 0.7013], ["Si", 0.997, 0.1104, 0.7963], ["Ta", 0.0794, 0.3447, 0.889], ["O", 0.1639, 0.3138, 0.7181], ["O", 0.7201, 0.5827, 0.6868], ["Ta", 0.853, 0.7792, 0.6956], ["O", 0.2161, 0.6457, 0.6675], ["O", 0.6639, 0.5381, 0.838], ["O", 0.7862, 0.4081, 0.8579], ["Si", 0.6924, 0.235, 0.7252], ["Si", 0.4753, 0.7173, 0.8044], ["O", 0.3491, 0.5492, 0.8103], ["O", 0.3275, 0.6497, 0.9661], ["O", 0.4842, 0.4351, 0.7263], ["Ta", 0.1262, 0.1341, 0.7286], ["O", 0.1079, 0.2741, 0.81], ["O", 0.337, 0.1416, 0.9654], ["O", 0.5922, 0.6394, 0.9182], ["O", 0.0459, 0.1685, 0.9186], ["O", 0.0204, 0.3134, 0.6739], ["O", 0.4147, 0.7613, 0.916], ["Ta", 0.3576, 0.354, 0.639], ["O", 0.0659, 0.534, 0.7164], ["O", 0.3724, 0.9993, 0.9209], ["Si", 0.0117, 0.1666, 0.9519], ["Si", 0.0001, 0.8256, 0.6313], ["Si", 0.0698, 0.6712, 0.7321], ["O", 0.6787, 0.34, 0.6151], ["O", 0.0073, 0.9714, 0.6172], ["O", 0.5059, 0.9238, 0.7184], ["O", 0.4991, 0.5, 0.6164], ["O", 0.1486, 0.3088, 0.9665], ["O", 0.8673, 0.1683, 0.9654], ["Ta", 0.4058, 0.5948, 0.9349], ["Ta", 0.3445, 0.8033, 0.644], ["Si", 0.8192, 0.3394, 0.6283], ["O", 0.6385, 0.7391, 0.8103], ["O", 0.6921, 0.335, 0.9633], ["O", 0.9951, 0.0157, 0.9656], ["Ta", 0.4671, 0.0096, 0.8404], ["O", 0.951, 0.7161, 0.7223], ["Si", 0.3447, 0.0005, 0.9541], ["O", 0.1038, 0.9776, 0.8745], ["O", 0.7387, 0.4018, 0.7256], ["O", 0.7666, 0.0608, 0.6624], ["O", 0.8166, 0.6681, 0.964], ["O", 0.6925, 0.7784, 0.7209], ["O", 0.6442, 0.0962, 0.8203], ["O", 0.8042, 0.1947, 0.7108], ["O", 0.5448, 0.1793, 0.706], ["O", 0.3289, 0.9472, 0.6692], ["O", 0.8147, 0.8326, 0.8603], ["O", 0.3591, 0.6118, 0.7147], ["O", 0.971, 0.9923, 0.7092], ["Ta", 0.8025, 0.739, 0.825], ["O", 0.8586, 0.1267, 0.7874], ["O", 0.9367, 0.8401, 0.9155], ["O", 0.0825, 0.108, 0.7674], ["O", 0.8602, 0.687, 0.6164], ["O", 0.4565, 0.3151, 0.6683], ["O", 0.1973, 0.4143, 0.8561], ["O", 0.9632, 0.1628, 0.8704], ["Si", 0.999, 0.5701, 0.7938], ["O", 0.4859, 0.0006, 0.9675], ["Ta", 0.8552, 0.4256, 0.9386], ["Si", 0.8484, 0.2163, 0.6774], ["O", 0.2576, 0.922, 0.8396], ["O", 0.5113, 0.2142, 0.8471], ["O", 0.4625, 0.9642, 0.6168], ["O", 0.513, 0.8249, 0.6611], ["Ta", 0.3643, 0.9837, 0.7068], ["O", 0.2753, 0.0938, 0.72], ["O", 0.1889, 0.3316, 0.6166], ["O", 0.2154, 0.7948, 0.8883], ["O", 0.3241, 0.6693, 0.6151], ["O", 0.7919, 0.3179, 0.662], ["Si", 0.3768, 0.8747, 0.9017], ["O", 0.3356, 0.1874, 0.6169], ["O", 0.8278, 0.2005, 0.6154], ["O", 0.2534, 0.4523, 0.914], ["O", 0.7712, 0.9358, 0.913], ["O", 0.1974, 0.8571, 0.9657], ["O", 0.6726, 0.3418, 0.8051], ["O", 0.6723, 0.8295, 0.9661], ["O", 0.3066, 0.451, 0.6665], ["Si", 0.9151, 0.5385, 0.8755], ["O", 0.1484, 0.8236, 0.618], ["O", 0.9391, 0.9501, 0.8112], ["O", 0.4697, 0.5048, 0.9646], ["O", 0.4443, 0.8294, 0.8221], ["O", 0.9683, 0.4805, 0.6167], ["Si", 0.1405, 0.853, 0.8657], ["O", 0.0986, 0.5345, 0.8164], ["Ta", 0.5169, 0.7622, 0.7308], ["Ta", 0.1816, 0.4805, 0.6916], ["Si", 0.1846, 0.4419, 0.822], ["O", 0.0019, 0.5135, 0.9654], ["O", 0.675, 0.8662, 0.6169], ["Si", 0.6478, 0.3756, 0.8373], ["O", 0.0853, 0.6655, 0.7664], ["O", 0.9831, 0.7, 0.8607], ["O", 0.8546, 0.5403, 0.9081], ["O", 0.9112, 0.3181, 0.9184], ["O", 0.4965, 0.9652, 0.8769], ["O", 0.7611, 0.8221, 0.6651], ["O", 0.2244, 0.8144, 0.7238], ["Si", 0.6824, 0.8973, 0.6506], ["Ta", 0.764, 0.7801, 0.9356], ["O", 0.0371, 0.493, 0.8791], ["Ta", 0.7477, 0.2235, 0.7895], ["Ta", 0.9297, 0.9789, 0.8874], ["O", 0.9061, 0.4066, 0.7806], ["O", 0.4826, 0.7494, 0.7702]]}, "definitions": "The barrier for holes is the channel's valence edge less the insulator's, and that for electrons is the insulator's conduction edge less the channel's. By our own rule, the glass's valence edge passes over one filled level for every 20 anions, which in oxides usually puts it 0.2 to 0.7 eV under the highest, and with nitrogen can put it further. Its conduction edge passes over up to as many empty levels that are spread over fewer than ten atoms.", "run_times": ["r²SCAN and HSE06 on the channel's crystal (8 atoms): 8 s on 16 vCPUs (Intel Xeon).", "melt, quench and vibrations of the glass with PET-MAD, 6 runs (104 atoms): 1,718 to 2,191 s each on 4 vCPUs (AMD EPYC).", "r²SCAN relaxation of the glass in the DFT code, 6 runs (104 atoms): 182 to 539 s each on 16 vCPUs (AMD EPYC, Intel Xeon).", "levels of the glass in the DFT code, once with HSE06 and twice with dielectric-dependent PBE0, 6 runs (104 atoms): 229 to 577 s each on 16 vCPUs (AMD EPYC, Intel Xeon).", "melt and quench of the insulator on the channel with PET-MAD, 10 runs (284 atoms): 776 to 1,643 s each on 16 vCPUs (AMD EPYC).", "r²SCAN relaxation of the stack in the DFT code, 10 runs (380 atoms): 164 to 353 s each on 16 vCPUs (AMD EPYC, Intel Xeon)."]}